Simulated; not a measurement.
{"material": "amorphous SiO₂/largely crystalline HfO₂ with an oxide layer of 75% Na and 25% Li", "family": "dipole layers between amorphous silica and largely crystalline hafnia", "design": {"dopant": "Li", "codopant": "Na", "share": 75}, "added_cations_1e14_per_cm2": {"Li": 1.81, "Na": 5.44}, "method": "Learned potentials made this structure. NEP89 quenched the two films, and PET-MAD relaxed them, and then, with every mass set to 25 u, melted the middle of the stack at 5000 K, held it at 3200 K for 4.5 ps, cooled it to 1400 K in 9 ps and then to 100 K, and relaxed it. r²SCAN at 500 eV (PAW, Γ point, dipole correction) then relaxed it for up to 12 steps, towards 0.12 eV/Å. Atoms tagged 0 stayed where the potentials put them, and those tagged 2 moved as one body. The undoped stacks' and crystalline oxides' values were calculated beforehand in the DFT code, with the same PAW files. A threshold shift is the vacuum step of a blank, which is the same stack with a layer of HfO₂, less this stack's.", "check_against_measurements": "This method missed its check: for six elements, differences between mean shifts were 0.32 V off, where 0.25 was allowed and predicting no change gives 0.44. That supports a large change's direction, and not its size. The other quantities are unchecked. No measured shift was compared for Li. No measured shift was compared for Na.", "limits": "There is no silicon channel, gate metal or fixed charge, and the layer was put at the interface by hand. The potentials have no explicit long-range electrostatics. PET-MAD's energies favour large dipoles more than r²SCAN's do, so it probably exaggerates differences between layers. The slab's free faces can set its gap. The melt's height is fixed by an assumed volume for each oxide, which the added thickness mostly repeats.", "note": "This is one small glass. Its step scatters from glass to glass by 0.6 to 1.2 V, depending on the layer, so only the mean of many is a prediction. A state's shares are as the DFT code divides it among the atoms, and another division would give other shares.", "zero_of_the_shifts": "The blank only adds HfO₂ to HfO₂, which should shift nothing, yet its vacuum step lies 0.26 ± 0.05 V from that of the stack with no layer, for an unknown cause. So the zero of these shifts is unsure by about that much, and those from the blank were mostly more negative than the measured ones.", "threshold_shift_of_all_cells_V": {"mean": -1.454, "standard_error": 0.088, "cells": 125, "mean_from_the_stack_with_no_layer": -1.189}, "r2SCAN": {"vacuum_step_hafnia_less_silica_eV": -0.76, "slab_gap_eV": 4.027, "highest_filled_state_shares": {"O": 0.94, "Si": 0.02, "Hf": 0.03, "Na": 0.01, "Li": 0.0}, "lowest_empty_state_shares": {"O": 0.4, "Si": 0.0, "Hf": 0.52, "Na": 0.04, "Li": 0.03}, "threshold_shift_V": -0.47, "largest_force_left_eV_per_angstrom": 0.065, "dopants": {"Li": {"effective_coordination_number": 3.12, "oxygen_bond_angstrom": 1.949, "share_of_its_oxygens_on_Si": 0.43, "share_of_its_oxygens_on_Hf": 0.57}, "Na": {"effective_coordination_number": 4.83, "oxygen_bond_angstrom": 2.397, "share_of_its_oxygens_on_Si": 0.66, "share_of_its_oxygens_on_Hf": 0.45}}, "Si_O_Si_bridges": 44, "oxygens_on_one_Si": 8, "O_O_bonds": 0}, "structure_from_the_learned_potentials": {"cell_angstrom": [10.5, 10.5, 28.0], "elements": "O Si O O Si Si O O O O O Si O Si O Si O O Si O O O O Si Si O Si O Si O Si O O O Si Si O O Si O O O Si O Si O Si Si Si O O O Si Si O O O Si O O O O O O O Si O O O O O O O O O Hf Hf O O O O O O O O Hf O O O O O O O Hf O O O O O O Hf Hf O O O O Hf O Hf Hf O O O Hf Hf O O O O Hf O O O Hf O Hf O O O Hf Hf Hf O Hf O Hf O Hf Hf Hf Hf O O Hf O Na Li Na O Li Na O Na Na Na O", "tags": "100000110010011000101101101111001010101110010001001100001110001000001010212211122222122112221212211112211111122111121221112122222222221111221111111111111111", "positions_angstrom": [[8.496, 9.268, 9.776], [5.124, 1.172, 6.372], [5.323, 3.706, 8.71], [8.865, 1.651, 6.075], [7.66, 2.62, 6.594], [10.136, 1.412, 7.045], [5.661, 0.588, 12.748], [3.839, 0.461, 10.559], [8.237, 4.099, 6.341], [4.528, 6.225, 8.716], [1.72, 7.792, 12.191], [8.641, 9.618, 8.202], [7.549, 8.554, 5.35], [1.482, 1.736, 12.048], [2.638, 2.869, 12.235], [0.167, 6.698, 8.736], [8.772, 8.165, 7.5], [3.753, 8.69, 9.177], [2.931, 10.065, 9.568], [9.89, 0.076, 7.923], [10.08, 4.267, 10.326], [2.113, 0.223, 12.49], [0.75, 8.021, 7.94], [0.652, 6.561, 11.874], [1.314, 9.371, 11.934], [2.434, 0.303, 8.236], [7.147, 8.809, 10.64], [7.393, 8.478, 12.15], [3.024, 4.363, 11.671], [3.186, 4.343, 10.02], [5.025, 7.752, 8.76], [9.002, 6.321, 5.531], [5.867, 2.066, 10.516], [10.246, 2.674, 8.073], [8.726, 3.882, 11.276], [6.013, 2.256, 8.907], [9.132, 3.925, 12.856], [3.163, 4.462, 7.312], [10.249, 2.732, 9.757], [0.18, 4.926, 14.894], [6.238, 10.12, 10.361], [3.552, 1.296, 5.992], [1.809, 5.321, 7.01], [10.377, 9.542, 12.554], [9.44, 5.14, 6.56], [1.423, 5.681, 8.563], [2.34, 0.419, 6.626], [9.409, 5.105, 13.939], [8.935, 7.883, 5.891], [7.305, 10.165, 7.477], [1.626, 9.501, 10.325], [7.358, 4.615, 11.077], [4.047, 4.688, 8.704], [1.264, 8.144, 6.39], [5.156, 1.198, 8.01], [0.493, 4.634, 6.29], [6.234, 7.689, 9.839], [5.339, 0.645, 11.195], [8.857, 2.31, 10.592], [9.471, 5.82, 8.037], [0.996, 1.225, 6.22], [10.416, 8.448, 5.487], [9.908, 6.373, 12.895], [2.024, 6.709, 6.144], [6.22, 2.295, 5.882], [6.49, 9.203, 6.429], [7.465, 2.416, 8.198], [5.609, 8.139, 7.284], [0.106, 6.955, 10.344], [2.268, 9.375, 6.103], [0.983, 1.895, 10.444], [5.518, 10.246, 5.694], [4.275, 5.13, 22.6], [8.153, 1.426, 18.198], [6.76, 10.379, 20.832], [8.235, 3.38, 22.219], [9.228, 7.091, 18.515], [5.369, 3.725, 16.511], [2.131, 6.604, 16.835], [1.51, 3.376, 20.834], [4.277, 8.628, 22.597], [6.757, 3.38, 20.837], [9.482, 3.388, 20.632], [4.278, 1.629, 22.597], [8.184, 8.92, 18.149], [5.645, 5.13, 21.127], [4.235, 10.381, 20.64], [0.139, 1.656, 19.014], [4.4, 4.846, 12.276], [1.51, 6.876, 20.836], [1.835, 1.624, 22.647], [9.53, 1.631, 22.586], [8.798, 0.18, 14.245], [0.396, 5.127, 21.119], [0.227, 1.777, 13.005], [7.089, 8.63, 22.648], [1.834, 5.124, 22.649], [10.221, 3.211, 16.905], [0.174, 8.644, 18.922], [5.384, 1.686, 19.018], [9.488, 10.416, 18.472], [0.399, 8.625, 21.116], [4.231, 6.882, 20.641], [2.891, 9.106, 17.724], [7.511, 3.868, 17.754], [7.482, 6.501, 17.822], [6.378, 2.084, 17.281], [10.132, 7.034, 16.797], [6.414, 8.404, 17.196], [0.4, 1.626, 21.116], [7.09, 1.628, 22.647], [6.947, 8.847, 15.309], [1.137, 8.992, 14.951], [0.327, 0.254, 14.454], [1.376, 1.926, 17.145], [1.835, 8.627, 22.647], [5.406, 8.642, 18.999], [6.759, 6.879, 20.837], [1.512, 10.377, 20.83], [6.689, 5.245, 16.386], [6.735, 1.672, 15.391], [5.599, 10.43, 17.06], [9.528, 5.132, 22.593], [9.206, 3.223, 18.541], [9.53, 8.628, 22.588], [8.236, 6.878, 22.22], [4.23, 3.385, 20.642], [9.482, 6.88, 20.631], [7.088, 5.129, 22.65], [2.98, 3.375, 22.226], [8.236, 10.378, 22.217], [5.647, 1.629, 21.125], [9.486, 10.38, 20.631], [2.982, 10.375, 22.223], [2.872, 1.341, 18.275], [6.878, 0.065, 14.377], [0.084, 0.036, 16.811], [0.805, 5.136, 16.774], [2.982, 6.875, 22.226], [5.648, 8.63, 21.125], [4.2, 10.364, 18.509], [5.43, 6.763, 16.489], [10.276, 5.162, 18.772], [1.277, 8.418, 16.81], [2.24, 3.773, 17.147], [8.955, 0.508, 11.847], [3.695, 2.926, 18.812], [3.782, 6.965, 18.278], [1.704, 5.327, 11.861], [5.752, 3.86, 11.364], [2.724, 6.923, 10.221], [8.012, 5.454, 14.753], [3.555, 3.242, 15.101], [8.913, 8.221, 13.872], [6.422, 6.276, 12.399], [1.735, 1.469, 15.292]]}, "structure_after_r2SCAN": {"cell_angstrom": [10.5, 10.5, 28.0], "elements": "O Si O O Si Si O O O O O Si O Si O Si O O Si O O O O Si Si O Si O Si O Si O O O Si Si O O Si O O O Si O Si O Si Si Si O O O Si Si O O O Si O O O O O O O Si O O O O O O O O O Hf Hf O O O O O O O O Hf O O O O O O O Hf O O O O O O Hf Hf O O O O Hf O Hf Hf O O O Hf Hf O O O O Hf O O O Hf O Hf O O O Hf Hf Hf O Hf O Hf O Hf Hf Hf Hf O O Hf O Na Li Na O Li Na O Na Na Na O", "tags": "100000110010011000101101101111001010101110010001001100001110001000001010212211122222122112221212211112211111122111121221112122222222221111221111111111111111", "positions_angstrom": [[8.47, 9.288, 9.769], [5.124, 1.172, 6.372], [5.323, 3.706, 8.71], [8.865, 1.651, 6.075], [7.66, 2.62, 6.594], [10.136, 1.412, 7.045], [5.477, 0.668, 12.766], [3.803, 0.455, 10.55], [8.237, 4.099, 6.341], [4.528, 6.225, 8.716], [1.55, 7.916, 12.24], [8.641, 9.618, 8.202], [7.549, 8.554, 5.35], [1.365, 1.842, 11.987], [2.511, 2.979, 12.251], [0.167, 6.698, 8.736], [8.772, 8.165, 7.5], [3.753, 8.69, 9.177], [2.905, 10.052, 9.564], [9.89, 0.076, 7.923], [10.01, 4.32, 10.278], [1.963, 0.34, 12.432], [0.75, 8.021, 7.94], [0.56, 6.662, 11.845], [1.154, 9.484, 11.9], [2.434, 0.303, 8.236], [7.149, 8.778, 10.637], [7.379, 8.332, 12.101], [2.947, 4.441, 11.654], [3.175, 4.357, 10.02], [5.025, 7.752, 8.76], [9.002, 6.321, 5.531], [5.842, 2.053, 10.512], [10.246, 2.674, 8.073], [8.614, 3.93, 11.156], [6.013, 2.256, 8.907], [8.927, 4.019, 12.751], [3.163, 4.462, 7.312], [10.208, 2.782, 9.731], [-0.013, 5.124, 14.687], [6.244, 10.117, 10.463], [3.552, 1.296, 5.992], [1.809, 5.321, 7.01], [10.178, 9.729, 12.378], [9.44, 5.14, 6.56], [1.423, 5.681, 8.563], [2.34, 0.419, 6.626], [9.193, 5.257, 13.759], [8.935, 7.883, 5.891], [7.305, 10.165, 7.477], [1.597, 9.504, 10.31], [7.236, 4.621, 10.885], [4.047, 4.688, 8.704], [1.264, 8.144, 6.39], [5.156, 1.198, 8.01], [0.493, 4.634, 6.29], [6.236, 7.695, 9.808], [5.281, 0.653, 11.194], [8.802, 2.351, 10.514], [9.471, 5.82, 8.037], [0.996, 1.225, 6.22], [10.416, 8.448, 5.487], [9.724, 6.478, 12.721], [2.024, 6.709, 6.144], [6.22, 2.295, 5.882], [6.49, 9.203, 6.429], [7.465, 2.416, 8.198], [5.609, 8.139, 7.284], [0.074, 7.028, 10.304], [2.268, 9.375, 6.103], [0.982, 1.989, 10.366], [5.518, 10.246, 5.694], [3.896, 5.456, 22.254], [7.805, 1.748, 17.906], [6.38, 10.705, 20.487], [7.855, 3.706, 21.874], [8.9, 7.401, 18.177], [5.007, 4.028, 16.164], [1.827, 6.898, 16.665], [1.13, 3.702, 20.488], [3.898, 8.954, 22.251], [6.377, 3.707, 20.491], [9.103, 3.714, 20.286], [3.898, 1.955, 22.251], [7.837, 9.202, 17.9], [5.265, 5.456, 20.781], [3.856, 10.708, 20.294], [-0.222, 1.956, 18.69], [4.319, 4.901, 12.292], [1.13, 7.202, 20.49], [1.456, 1.95, 22.301], [9.15, 1.958, 22.24], [8.492, 0.353, 14.105], [0.017, 5.453, 20.773], [0.029, 1.937, 12.819], [6.71, 8.957, 22.302], [1.455, 5.45, 22.303], [9.912, 3.512, 16.625], [-0.153, 8.956, 18.578], [5.057, 1.978, 18.658], [9.108, 10.727, 18.158], [0.02, 8.952, 20.771], [3.852, 7.208, 20.296], [2.62, 9.46, 17.355], [7.16, 4.21, 17.447], [7.161, 6.797, 17.462], [6.065, 2.46, 16.946], [9.815, 7.306, 16.471], [6.104, 8.589, 16.901], [0.02, 1.952, 20.77], [6.711, 1.955, 22.301], [6.8, 8.988, 15.125], [0.861, 9.222, 14.724], [0.021, 0.478, 14.293], [1.055, 2.209, 16.893], [1.456, 8.954, 22.302], [5.063, 9.007, 18.644], [6.379, 7.205, 20.492], [1.133, 10.703, 20.485], [6.344, 5.516, 16.042], [6.724, 2.154, 15.144], [5.346, 10.785, 16.532], [9.149, 5.458, 22.247], [8.853, 3.524, 18.221], [9.15, 8.954, 22.242], [7.856, 7.204, 21.875], [3.85, 3.711, 20.296], [9.103, 7.206, 20.286], [6.708, 5.455, 22.304], [2.601, 3.701, 21.88], [7.857, 10.704, 21.872], [5.268, 1.955, 20.78], [9.106, 10.706, 20.286], [2.603, 10.702, 21.877], [2.527, 1.626, 18.038], [6.578, 0.348, 14.469], [-0.254, 0.332, 16.518], [0.526, 5.42, 16.572], [2.602, 7.202, 21.88], [5.268, 8.956, 20.779], [3.939, 10.717, 18.123], [5.065, 7.004, 16.187], [9.943, 5.471, 18.478], [0.98, 8.701, 16.587], [1.95, 4.047, 16.948], [8.619, 0.585, 11.788], [3.276, 3.308, 18.435], [3.475, 7.308, 18.012], [1.657, 5.455, 11.817], [5.673, 3.857, 11.39], [2.703, 7.011, 10.283], [7.774, 5.662, 14.494], [3.152, 3.546, 14.788], [8.727, 8.365, 13.868], [6.404, 6.29, 12.291], [1.477, 1.72, 15.072]]}, "run_times": ["melt and quench of 2 cells with the learned potential PET-MAD, 64 runs (156 atoms): 2,071 to 7,393 s each on 4 vCPUs (AMD EPYC, Intel Xeon).", "r²SCAN relaxation, 126 runs (156 atoms): 105 to 1,042 s each on 16 vCPUs (AMD EPYC, Intel Xeon).", "HSE06 single point, 4 runs (156 atoms): 309 to 415 s each on 16 vCPUs (AMD EPYC)."]}